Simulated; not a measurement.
{"formula": "Co3Sn2S2", "space_group": "R-3m", "property": "sound speeds, the Debye temperature, and rough estimates of the thermal conductivity", "method": {"name": "Christoffel's equation for sound, starting from the crystal as relaxed in r²SCAN+D4", "program": "dft", "run_in": "r²SCAN+D4", "by_quantity": ["Debye temperature, longitudinal speed of sound, transverse speed of sound: r²SCAN+D4, from the elastic constants"], "in_general": "The elastic constants, from strained cells in the ground state's own method, give the speeds and the Debye temperature. Cahill's model gives the conductivity of a glass, and Slack's formula a rough one for the crystal, with no scattering calculated and the anharmonicity guessed from Poisson's ratio. In our test on 51 measured crystals, with r²SCAN's elastic constants, Slack's was typically off by a factor of 2.6, either way. The ground state's own program gives the stresses. Our own scripts fit the elastic constants to them, and apply the published formulas.", "caveats": ["The ground state's runs didn't search the filling of the open d or f shell, so a state of lower energy, perhaps with a gap, may have been missed."]}, "values": {"longitudinal_sound_speed_of_a_polycrystal_in_km/s": 5.26, "shear_sound_speed_of_a_polycrystal_in_km/s": 2.98, "Debye_mean_of_the_sound_speeds_in_km/s": 3.3, "highest_sound_speed_in_any_direction_in_km/s": 5.65, "lowest_sound_speed_in_any_direction_in_km/s": 2.63, "acoustic_impedance_of_a_polycrystal_in_MRayl": 39.2, "Debye_temperature_from_the_elastic_constants_in_K": 396, "least_lattice_thermal_conductivity_at_300_K_by_Cahill's_model_in_W/(m_K)": 0.91, "lattice_thermal_conductivity_at_300_K_by_Slack's_formula_in_W/(m_K)": null}, "structure": {"cell": {"a": 5.338, "c": 12.964}, "sites": [["Co", "9d", 0.5, 0, 0.5], ["Sn", "3a", 0, 0, 0], ["Sn", "3b", 0, 0, 0.5], ["S", "6c", 0, 0, 0.281]], "relaxed_in": "r²SCAN+D4", "starting_structure": "a measured one from the Crystallography Open Database"}, "notes_on_the_results": {"notes": ["Sound, from the elastic constants by the DFT code's r²SCAN+D4: in a polycrystal 5.26 km/s lengthwise and 2.98 in shear, from a bulk modulus of 118 GPa, a shear modulus of 66.1 GPa and a density of 7.45 g/cm³. Its acoustic impedance is 39.2 MRayl.", "The three waves' speeds in km/s are 5.07, 3.23 and 2.63 along a; 5.65, 3.16 and 3.16 along c. Over all directions they range from 2.63 to 5.65.", "Debye temperature: 396 K, from a mean speed of 3.30 km/s, which is over the single crystal's directions and weights the slowest waves most.", "Cahill's model gives 0.91 W/(m K) at 300 K for the conductivity that its lattice would have as a glass, which is roughly the least that it could have.", "In r²SCAN+D4 it is a metal, whose electrons carry and scatter heat, so Slack's estimate is left out.", "A scan of these strained cells with the program dftd4 found no sharp step in D4."]}, "run_times": {"this_calculation": ["r²SCAN+D4 relaxation in a fixed cell for the elastic constants, 5 runs (7 atoms, 13×13×13 k-mesh, spin-polarised): from 46 s (1 step) to 12 min (4 steps) on 16 vCPUs, summing to 31 min.", "dftd4, D4 dispersion coefficients under strain (7 atoms): 2 s on 4 vCPUs (AMD EPYC).", "Together these used 8.3 vCPU-hours."]}}